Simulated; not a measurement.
{"formula": "TaVS4", "space_group": "P2/m", "property": "magnetic moments under pressure", "method": {"name": "r²SCAN+rVV10, from cells of slightly less and more volume with the shape and atoms relaxed, at 0 K", "program": "dft", "known_error": "In our tests of r²SCAN on three strongly magnetic metals, the net moment's fall with pressure was within 12% of the measured one in two of them, but three times too small in YFe₂, and in 29 crystals whose d ln m/d ln V was 1 or more, another meta-GGA found no magnetic order in half, and typically differed by a factor of two in the rest."}, "notes": ["The values leave out spin–orbit coupling.", "The remaining notes are on the crystal's structure and ground state.", "Without a U, r²SCAN+rVV10 can turn an insulating sulfide or selenide with moments into a metal, as r²SCAN did GaV₄S₈ in our tests, though most such metals had no gap in HSE06 either.", "r²SCAN+rVV10 can give a metal moments that are too large, or that the real one lacks, and can choose the wrong order."], "caution": "Some of these results are doubtful; see the notes after them.", "values": {"log_moment_slope_with_log_volume": null, "hydrostatic_bulk_modulus_GPa": null}, "structure": {"cell": {"a": 5.834, "b": 3.364, "c": 6.311, "beta": 108.61}, "sites": [["Ta", "1a", 0, 0, 0], ["V", "1e", 0.5, 0.5, 0], ["S", "2m", 0.2563, 0, 0.7606], ["S", "2n", 0.2532, 0.5, 0.2467]], "relaxed_in": "r²SCAN+rVV10", "starting_structure": "a calculated one from the Alexandria database"}, "ground_state": {"method": "r²SCAN+rVV10", "program": "dft", "energy_above_hull_meV_per_atom": 13, "magnetic_order": "antiferromagnetic"}, "notes_on_the_results": {"notes": ["Under pressure the cell's shape doesn't follow smoothly, so the numbers that follow may be far off, and don't count as results. With 2% less and more volume (steps of 0.02 in ln V), and the shape and atoms relaxed, in the same magnetic order, the pressure changes by +0.74 and −0.50 GPa, which is a bulk modulus of 31.0 GPa. Each 1% of volume changes a by 0.19%, b by 0.17% and c by 0.61%, and the angles too. The integral of the spin density's size, which is 0.34 μB per atom, changes by −0.90% when squeezed and by −0.37% when stretched. Those make no single slope, as where the spin state changes. The squeezed side alone gives a d ln m/d ln V of 0.45 and the stretched side −0.18, and neither counts as a result.", "The remaining notes are on the crystal's structure and ground state.", "Another structure of this formula, one from our own calculations in space group Pmn2_1, lies 8 meV per atom below the crystal."]}, "run_times": {"this_property": ["r²SCAN+rVV10 relaxation in a fixed cell, 9 runs (12 atoms, 384 k-points, spin-polarised): from 30 s (3 steps) to 2.0 min (4 steps) on 16 vCPUs, summing to 9.2 min."]}}